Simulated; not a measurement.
{"formula": "Ti10BBi6", "space_group": "P-31m", "property": "orbital make-up of the electronic states", "method": {"name": "r²SCAN, with Löwdin's projections of the states", "program": "our DFT code", "known_error": "In our tests on 61 crystals, our DFT code and VASP agreed within 0.05 eV on a centre and 1 point on a share nine times in ten, but another choice of orbitals often changes a share by 10 to 60% of itself, and typically moves a centre by 0.1 eV, or by 0.3 for an early metal's d and 0.7 for a metal's p."}, "notes": ["Our DFT code projects the states on free atoms' orbitals, made orthogonal by Löwdin's method, and our own script averages over energy, so counts and shares are approximate.", "A shell's centre is the mean energy of the middle 80% of its filled states, over all its element's atoms, and its marks are the means around their 10% and 90% points. Its count includes its share of the bonds, so a formally empty shell has one too.", "Energies are from the Fermi level, and states are counted down to −17 eV. A shell may have gaps between its marks, so its centre is a mean and needn't be a level. Weight in a distant band can pull a mark far out, and the centre too.", "Densities of states are of both spins, and are converged to about 5%, except beside narrow peaks and in dips. Those at the Fermi level are averaged over about 0.1 eV, so beside a steep edge they take in its tail.", "The rest of the states lies in shells that aren't named, such as most elements' outer s, or in no orbital, as between the atoms. Most metals' empty p shells aren't projected on, so their neighbours' counts and shares take in part of that weight.", "These states are calculated without spin–orbit coupling, which would split Bi 6p.", "The remaining notes are on the crystal's structure and ground state.", "r²SCAN can give a metal moments that are too large, or that the real one lacks, and can choose the wrong order."], "structure": {"cell": {"a": 8.221, "c": 5.596}, "sites": [["Ti", "2c", "1/3", "2/3", 0], ["Ti", "2d", "1/3", "2/3", 0.5], ["Ti", "6k", 0.2236, 0, 0.2324], ["B", "1a", 0, 0, 0], ["Bi", "6k", 0.3931, 0, 0.7456]], "relaxed_in": "r²SCAN", "starting_structure": "a calculated one from the Alexandria database"}, "values": {"filled_shells": {"Ti 3d": {"electrons_per_atom": 3.0, "centre_eV": -1.63, "lower_mark_eV": -4.6, "upper_mark_eV": -0.3}, "B 2p": {"electrons_per_atom": 2.7, "centre_eV": -2.62, "lower_mark_eV": -4.7, "upper_mark_eV": -1.4}, "Bi 6s": {"electrons_per_atom": 1.6, "centre_eV": -12.1, "lower_mark_eV": -13.1, "upper_mark_eV": -9.2}, "Bi 6p": {"electrons_per_atom": 3.7, "centre_eV": -3.91, "lower_mark_eV": -5.9, "upper_mark_eV": -2.0}}, "states_at_the_fermi_level_per_eV_per_atom": 0.64, "mean_states_per_eV_per_atom_in_ranges_from_the_fermi_level": {"−1.5 to 0 eV": 0.73, "−0.3 to 0 eV": 0.68, "0 to 0.3 eV": 0.6, "0 to 1.5 eV": 1.11}, "shares_at_the_fermi_level_percent": {"Ti 3d": 91, "Bi 6p": 3, "B 2p": 1, "the rest": 5}, "states_at_the_fermi_level_per_eV_per_atom_of_its_element": {"Ti 3d": 0.99, "B 2p": 0.058, "Bi 6s": 0.005, "Bi 6p": 0.063}}, "ground_state": {"method": "r²SCAN", "program": "our DFT code", "energy_above_hull_meV_per_atom": 64, "magnetic_order": "ferrimagnetic"}, "notes_on_the_results": {"notes": ["Within 1.5 eV of the Fermi level the density of states, per eV and atom and averaged over about 0.1 eV, is highest (1.63) at +0.90 eV. Within 1.5 eV of the Fermi level it is lowest (0.55) at +0.15 eV."]}, "run_times": {"this_property": ["Our DFT code, r²SCAN single point with density of states (17 atoms, 175 k-points, 972-point k-mesh for the density of states, spin-polarised): 1.8 min on 16 vCPUs (AMD EPYC)."]}}